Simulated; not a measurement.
{"formula": "Fe2CoGa", "space_group": "F-43m", "property": "relaxed structure and ground state", "method": {"name": "LDA", "program": "dft", "in_general": "The crystal is relaxed with density functional theory in a plane-wave PAW code, using LDA, the local density approximation, with spin. DFT starts from a learned potential's guess (PET-MAD or PET-OMat) where that lies near the starting structure, and from the starting structure too where the guess goes far. A few collinear magnetic orders are tried wherever a moment survives, and the relaxation keeps the starting symmetry unless such an order lowers it. All this is at 0 K, for perfectly ordered crystals, without zero-point energy, spin–orbit coupling, a Hubbard U or long-range dispersion forces.", "caveats": ["Its PAW files were made for PBE, and in tests two programs' LDA formation energies typically differed by 0.01 eV per atom, and by 0.02 in oxides."]}, "values": {"volume_Å3_per_atom": 10.8, "density_g_per_cm3": 9.24, "formation_energy_eV_per_atom": -0.102, "band_gap_eV": 0.0, "magnetic_order": "ferromagnetic", "net_spin_moment_μB_per_formula_unit": 4.72, "largest_atomic_spin_moment_μB": 2.44}, "structure": {"cell": {"a": 5.569}, "sites": [["Fe", "4a", 0, 0, 0], ["Fe", "4c", 0.25, 0.25, 0.25], ["Co", "4b", 0.5, 0.5, 0.5], ["Ga", "4d", 0.75, 0.75, 0.75]], "relaxed_in": "LDA", "starting_structure": "a calculated one from the Materials Project", "before_relaxation": {"space_group": "F-43m", "cell": {"a": 5.711}, "sites": [["Fe", "4a", 0, 0, 0], ["Fe", "4c", 0.25, 0.25, 0.25], ["Co", "4b", 0.5, 0.5, 0.5], ["Ga", "4d", 0.75, 0.75, 0.75]]}}, "notes_on_the_results": {"notes": ["Relaxed Fe₂CoGa: space group F-43m, 4 atoms in the primitive cell, 10.80 Å³ per atom, 9.24 g/cm³", "Neighbours: Fe1 has 4 Fe at 2.41 Å, 4 Ga at 2.41 Å and 6 Co at 2.78 Å. Fe2 has 4 Co at 2.41 Å, 4 Fe at 2.41 Å and 6 Ga at 2.78 Å. Co has 10 Fe (4 at 2.41 and 6 at 2.78 Å) and 4 Ga at 2.41 Å. Ga has 10 Fe (4 at 2.41 and 6 at 2.78 Å) and 4 Co at 2.41 Å. The shortest Co–Co distance is 3.94 Å and Ga–Ga 3.94 Å.", "Formation energy: −0.102 eV per atom, from hcp Fe (space group P6_3/mmc; LDA puts this form 160 meV per atom lower than bcc Fe), ferromagnetic hcp Co (space group P6_3/mmc) and α-Ga (space group Cmce).", "Magnetism: ferromagnetic, with a net moment of 4.72 μB per formula unit (μ₀M = 1.273 T). The moments within atomic spheres, whose radii are about 0.4 of each atom's shortest bond and so grow with it, are Fe1 1.37, Fe2 2.44, Co 0.99, Ga −0.03 μB.", "This is the lowest state found from 17 collinear starts. On the structure relaxed from parallel spins, rougher runs with fewer k-points give the states these energies in meV per Fe or Co atom, by the share of pairs that are opposed: parallel, 0; 1/4 of Fe1–Fe2 at 2.41 Å, 1/3 of Co–Fe1 at 2.78 Å and half of Fe2–Fe2 at 3.94 Å (0.7 μB on Co), +70; 1/4 of Fe1–Fe2 at 2.41 Å, half of Co–Fe1 at 2.78 Å and half of Fe2–Fe2 at 3.94 Å (0.6 μB on Co), +76. With each relaxed and with the full k-points, the best other state of short period lies 75 meV per Fe or Co atom higher. An order that turns over less often, as with two layers up and two down, or unevenly, as with one spin in four, lies closer to parallel spins, at +70 meV per Fe or Co atom in the rougher runs, but isn't counted as the best other state. The list leaves out further states, from +102 up.", "Band gap (LDA): none, so it is a metal. The density of states at the Fermi level, averaged over about 0.1 eV, is 0.79 per eV per atom. Its spin polarisation is 31%, in favour of the minority spin."]}, "run_times": {"this_calculation": ["The learned potential PET-OMat, first guess at the structure, which DFT may not use (4 atoms): 11 s on 4 vCPUs (AMD EPYC).", "LDA single point, 12 runs: from 4 s (4 atoms, 6×6×6 k-mesh, spin-polarised) to 39 s (8 atoms, 512 k-points, spin-polarised, light settings) on 4 vCPUs (Intel Xeon), summing to 2.8 min.", "LDA relaxation, 2 runs (4 atoms, spin-polarised): 8 s (1,024 k-points, 4 steps) and 33 s (17×17×17 k-mesh, 5 steps) on 4 vCPUs (Intel Xeon).", "LDA relaxation, 2 runs (8 atoms, 500 k-points, spin-polarised, 5 steps): 10 s each on 16 vCPUs (AMD EPYC).", "LDA single point, 9 runs (spin-polarised, light settings): from 6 s (4 atoms, 9×9×9 k-mesh) to 72 s (8 atoms, 512 k-points) on 4 vCPUs, summing to 5.4 min.", "LDA single point (16 atoms, 256 k-points, spin-polarised, light settings): 38 s on 16 vCPUs (AMD EPYC).", "LDA single point with band energies (4 atoms, 17×17×17 k-mesh, bands at 177 k-points, spin-polarised): 27 s on 4 vCPUs (Intel Xeon).", "Together these used 54 vCPU-minutes."]}}